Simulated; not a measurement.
{"material": "A free film of tetragonal (P4₂/nmc) Hf0.5Zr0.5O2 with (112) faces, 8 layers of cations thick, at -3% biaxial strain, bare", "series": ["A free film of tetragonal (P4₂/nmc) Hf0.5Zr0.5O2 with (112) faces, 8 layers of cations thick, bare. What changes is the strain.", "A free film of a compound in the phase tetragonal (P4₂/nmc) with (112) faces, 8 layers of cations thick, at -3% biaxial strain, bare. What changes is the compound.", "A free film of Hf0.5Zr0.5O2 with faces that come from the fluorite cube's {110}, 8 layers of cations thick, at -3% biaxial strain, bare. What changes is the phase and its face."], "method": "Plane-wave PAW DFT in VASP 6.6.1, with static nuclei and a 600 eV cutoff, on a neutral periodic film of Hf8Zr8O32 with 14 Å of vacuum and a dipole correction. It was cut from the crystal's r²SCAN+rVV10 structure (indexed on a cell of 3.580, 3.580 and 5.181 Å at 90.0°, 90.0° and 90.0°), with a face of 4.911 × 7.026 Å at 90.0°. Hf and Zr fill alternate planes, which cross the film. Energies are on a 2×1 k-mesh that is shifted off Γ. Levels are on a 2×2 one with Γ, which can miss a band's edge, and so are HSE06's energies, as differences from r²SCAN+rVV10's. One-shot HSE06 is HSE06's energy and levels on r²SCAN+rVV10's orbitals, without self-consistency. There is no vibrational energy, substrate or electrode. The learned potential PET-MAD, with an electrostatic term of ours, relaxed 227 arrangements of a face on 1 cut between the layers of cations, with the inside held, and then 31 whole films. It also relaxed 25 starts made from the forms that like films take at another thickness or strain, in a smaller cell or in a like compound, or from its own with Hf and Zr exchanged. With steps from PET-MAD, r²SCAN+rVV10 relaxed 9 structures, and this is the lowest. The others ended +0.00, +0.00, +0.00, +0.21, +0.21, +0.39, +0.39 and +0.39 eV from it. One that only DFT keeps may have little or no barrier against leaving its phase. No larger cell was searched, and no other phase unless this film or a like one fell into it. Every atom was free, with no symmetry. The other functionals' values are single points on that structure and on its crystal's. By our own marks, a film keeps its phase if at most a twentieth of its middle layers' bonds break, as few are new, and as vectors they lie within 0.3 Å of the crystal's on average, and keep 40% of the differences between their lengths. A bond that moves by over 1.2 Å counts as broken.", "known_errors": ["r²SCAN+rVV10's bare surface energies, as means over Wulff shapes, against 17 measured on oxides, nearly all by calorimetry on powders: 28% off on average (our mark is 25%), and 7 are too large in size; the changes between them are 79% off (mark 50%), and 37 of 49 go the right way. This missed our marks. The measurements disagree too: monoclinic ZrO2 has 3.45 J/m² by its heat of solution (Radha et al., 2009), and 1.93 by that of adsorbing water (Drazin and Castro, 2015).", "r²SCAN+rVV10's shifts of the outer atoms, against 18 from diffraction on TiO2, Al2O3, MgO and ZnO: 64% off on average (our mark is 40%), and 12 are too large in size; 16 of 18 have the right sign. This missed our marks.", "The crystals' ionisation energies in HSE06, one-shot or self-consistent, against 9 from photoemission on oxides and GaN: 7% off on average (our mark is 10%), and 3 are too large in size; the changes between them are 71% off (mark 50%), and 24 of 27 go the right way. This missed our marks.", "A search with twice the effort, from another seed, found a lower form, by over 0.02 J/m², in 0 of 40 bare films that keep their phase. The largest gain was 0.00 J/m², or 0% of their mean surface energy.", "The records give the forms so found, but a film with no such start may have missed as much.", "In PBEsol, Quantum ESPRESSO's energies for each area differ from VASP's by 1.1% on average, in 82 of our bare films.", "On average over the 306 of our bare Hf0.5Zr0.5O2 films that had both, one-shot HSE06 differs from self-consistent HSE06 by 0.2% in the energy for each area, +0.05 eV (+0.6%) in the ionisation energy and +0.13 eV (+2.4%) in the gap."], "doubts": ["Some of these results are doubtful; see the notes after them."], "thickness_at_the_crystal's_density_nm": 1.51, "r²SCAN+rVV10_phase": "Of the 96 bonds that its middle has as cut, it has broken 10, and it has made 0 new. As vectors they lie 0.36 Å from the crystal's, and have 124% of the differences between their lengths. The coordination there is 6.5. So it has left its phase, as it was cut. Of the compound's crystals that we calculated, each turned and strained to fit, the nearest to its middle is tetragonal (P4₂/nmc), with the atoms a root-mean-square 0.29 Å off, and the next is non-polar orthorhombic (Pbcn), at 0.34 Å. That is no close fit.", "energies": {"about": "The film's energy over that of its crystal under the same strain, for the area of its two faces, so it's their mean.", "excess_energy_J_per_m2": {"r²SCAN+rVV10": 1.802, "r²SCAN": 1.496, "PBEsol": 1.459, "LDA": 1.823, "one-shot HSE06": 1.371, "HSE06": 1.37, "spread_as_percent_of_the_main_value": 25}, "the_compound's_usual_phase": "monoclinic (P2₁/c)", "the_film's_energy_over_that_phase's_crystal_meV_per_cation": {"r²SCAN+rVV10": 644.1, "r²SCAN": 587.0, "PBEsol": 554.3, "LDA": 605.5, "one-shot HSE06": 553.4, "HSE06": 552.0}, "its_own_crystal's_part_of_that_meV_per_cation": {"r²SCAN+rVV10": 159.2, "r²SCAN": 184.4, "PBEsol": 161.5, "LDA": 114.8, "one-shot HSE06": 184.3, "HSE06": 183.1}}, "r²SCAN+rVV10_stress": {"about": "The film's stress beyond its crystal's, as the mean of its two faces. It's positive where a face would shrink, and x is along the cell's first axis.", "excess_stress_N_per_m": {"xx": 1.42, "yy": 12.58, "xy": -0.01}, "the_crystal's_own_GPa": {"xx": -15.61, "yy": -5.5, "xy": 0.02}}, "levels_eV": {"the_top's_vacuum_over_the_bottom's": {"r²SCAN+rVV10": 0.0, "r²SCAN": 0.0, "PBEsol": 0.0, "LDA": 0.0, "HSE06": 0.0}, "about_the_edges": "Against the vacuum beside each face. The film's own edges are its last filled and first empty levels, wherever in the film they lie.", "the_film's_own_edges": {"r²SCAN+rVV10": {"top": {"ionisation_energy": 6.14, "electron_affinity": 2.73}, "bottom": {"ionisation_energy": 6.14, "electron_affinity": 2.73}, "gap": 3.42}, "one-shot HSE06": {"top": {"ionisation_energy": 6.9, "electron_affinity": 2.25}, "bottom": {"ionisation_energy": 6.9, "electron_affinity": 2.24}, "gap": 4.65}, "HSE06": {"top": {"ionisation_energy": 6.86, "electron_affinity": 2.32}, "bottom": {"ionisation_energy": 6.86, "electron_affinity": 2.32}, "gap": 4.54}}}, "r²SCAN+rVV10_structure": {"about": "Coordinations are Hoppe's effective ones, with their weighted bond lengths. An anion's charge is Bader's, with its hydrogens'. A face's anions are those down to 1.2 Å under its outer layer of cations.", "space_group_within_0.05_A": "P2_1", "its_cut_leaves_two_like_faces": true, "the_crystal": {"coordination": 6.5, "bond_A": 2.124, "bader_charge_e": 2.67, "anions": ["8 O on 4 cations at 2.21 Å, -1.33 e"]}, "layers_of_cations_from_the_top": {"coordination": [5.2, 6.4, 6.5, 6.4, 6.5, 6.5, 6.4, 5.2], "bond_A": [2.096, 2.107, 2.132, 2.118, 2.118, 2.132, 2.107, 2.096], "bader_charge_e": [2.6, 2.64, 2.67, 2.67, 2.67, 2.67, 2.64, 2.6]}, "spacings_between_them_A": [1.687, 2.007, 2.024, 1.947, 2.025, 2.006, 1.69], "their_changes_from_the_crystal's_percent": [-10.5, 6.5, 7.4, 3.3, 7.4, 6.4, -10.3], "each_face's_anions_and_any_foreign_ones_inside": {"top": ["1 O on 2 cations at 2.04 Å, -1.23 e", "3 O on 3 cations at 2.13 Å, -1.30 e"], "bottom": ["1 O on 2 cations at 2.04 Å, -1.24 e", "3 O on 3 cations at 2.13 Å, -1.30 e"]}, "cell_A": [[4.911, 0.0, 0.0], [0.0, 7.026, 0.0], [0.0, 0.0, 29.2]], "fractional_positions": {"O": "0.8936 0.1069 0.7610; 0.3034 0.6311 0.7392; 0.8222 0.5796 0.7340; 0.3188 0.0871 0.7209; 0.7518 0.8842 0.6841; 0.7886 0.2971 0.6727; 0.2825 0.3756 0.6665; 0.2629 0.8210 0.6586; 0.7935 0.6109 0.6226; 0.7640 0.0511 0.6011; 0.2597 0.1159 0.6007; 0.2431 0.5540 0.5825; 0.7415 0.3599 0.5535; 0.7652 0.7835 0.5351; 0.2628 0.8570 0.5337; 0.2939 0.2933 0.5142; 0.7939 0.0922 0.4859; 0.7627 0.5287 0.4663; 0.2649 0.6017 0.4650; 0.2413 0.0256 0.4466; 0.7429 0.8314 0.4176; 0.7595 0.2690 0.3995; 0.2637 0.3346 0.3990; 0.2934 0.7744 0.3774; 0.7633 0.5643 0.3416; 0.7823 0.0097 0.3336; 0.2882 0.0881 0.3274; 0.2520 0.5012 0.3161; 0.8184 0.2983 0.2793; 0.3212 0.8059 0.2661; 0.8025 0.7539 0.2609; 0.3938 0.2781 0.2390", "Zr": "0.0478 0.3305 0.7295; 0.5520 0.6037 0.6831; 0.0407 0.8192 0.5965; 0.5436 0.0832 0.5406; 0.0435 0.3024 0.4596; 0.5407 0.5660 0.4036; 0.0518 0.7818 0.3170; 0.5478 0.0542 0.2705", "Hf": "0.0495 0.8619 0.7289; 0.4932 0.0910 0.6597; 0.9896 0.3500 0.6089; 0.4852 0.5636 0.5262; 0.9852 0.8219 0.4739; 0.4893 0.0353 0.3912; 0.9931 0.2945 0.3404; 0.5489 0.5229 0.2711"}}, "notes_on_the_results": {"doubts": ["This film has left the phase that it was cut from, so its values are those of what it became, and its energy for each area isn't that phase's surface energy. "]}, "run_times": ["a crystal's r²SCAN+rVV10 relaxation in VASP, with steps from PET-MAD, 5 runs (12 to 24 atoms): 246 to 776 s each on 16 vCPUs (AMD EPYC, Intel Xeon).", "a crystal's r²SCAN+rVV10 relaxation in VASP, with steps from PET-MAD (12 atoms): 588 s on 8 vCPUs (AMD EPYC).", "a search of the faces with the learned potential PET-MAD, 2 runs (48 atoms): 226 to 416 s each on 16 vCPUs (AMD EPYC).", "a film's r²SCAN+rVV10 relaxation in VASP, with steps from PET-MAD, 11 runs (48 atoms): 247 to 2,189 s each on 16 vCPUs (AMD EPYC, Intel Xeon).", "relaxations with the learned potential PET-MAD, 3 runs (48 atoms): 93 to 110 s each on 8 vCPUs (AMD EPYC, Intel Xeon).", "a film's single points in VASP, in r²SCAN+rVV10, r²SCAN, PBEsol and the LDA, with Bader's charges by critic2 (48 atoms): 641 s on 16 vCPUs (AMD EPYC).", "a film's one-shot HSE06 single point in VASP, after one in r²SCAN+rVV10 (48 atoms): 657 s on 16 vCPUs (AMD EPYC).", "a film's HSE06 single point in VASP, after one in r²SCAN+rVV10 (48 atoms): 7,081 s on 32 vCPUs (AMD EPYC).", "a crystal's single points in VASP, in r²SCAN+rVV10, r²SCAN, PBEsol and the LDA, with Bader's charges by critic2, 2 runs (12 atoms): 160 to 210 s each on 8 vCPUs (AMD EPYC, Intel Xeon).", "a crystal's one-shot HSE06 single point in VASP, after one in r²SCAN+rVV10, 4 runs (12 atoms): 203 to 265 s each on 8 vCPUs (AMD EPYC).", "a crystal's HSE06 single point in VASP, after one in r²SCAN+rVV10, 4 runs (12 atoms): 736 to 1,123 s each on 32 vCPUs (AMD EPYC, Intel Xeon).", "a crystal's single points in VASP, in r²SCAN+rVV10, r²SCAN, PBEsol and the LDA, with Bader's charges by critic2, 2 runs (12 atoms): 192 to 322 s each on 16 vCPUs (AMD EPYC)."]}